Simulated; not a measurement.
{"formula": "K2PtRh2O6", "space_group": "C2/m", "property": "Bader charges", "method": {"name": "r²SCAN, with Bader's analysis of the density", "program": "our DFT code", "known_error": "In our tests on over 100 crystals, our DFT code's and VASP's mean charges of an element differed by 0.01 e in the median, and by about 0.3 e at most, in perchlorates, where our DFT code's match a calculation with all the electrons."}, "notes": ["A Bader charge is not an oxidation state: in a salt it's usually smaller, and in an alloy it also counts how the atoms share the space.", "Our own script averages the atoms' charges, and gives any maximum of the density on a bond between two like atoms of a non-metal or metalloid to those atoms.", "The values leave out spin–orbit coupling.", "The remaining notes are on the crystal's structure and ground state.", "In our tests on compounds of Rh, Ir, Pd, Pt or Au with oxygen or a halogen, the gap in r²SCAN was typically 30 to 50% narrower than HSE06's, which may itself be too wide."], "structure": {"cell": {"a": 5.419, "b": 9.387, "c": 6.206, "beta": 107.41}, "sites": [["K", "4g", 0, 0.1687, 0], ["Pt", "2c", 0, 0, 0.5], ["Rh", "4h", 0, 0.3336, 0.5], ["O", "4i", 0.2745, 0, 0.3337], ["O", "8j", 0.2223, 0.1655, 0.6658]], "relaxed_in": "r²SCAN", "starting_structure": "a calculated one from the Alexandria database"}, "values": {"mean_charges_e": {"K": 0.86, "Pt": 1.51, "Rh": 1.32, "O": -0.98}, "mean_basin_volumes_Å3": {"K": 17.8, "Pt": 13.5, "Rh": 12.7, "O": 12.2}}, "ground_state": {"method": "r²SCAN", "program": "our DFT code", "energy_above_hull_meV_per_atom": 0, "magnetic_order": "none"}, "notes_on_the_results": {"notes": ["The basins leave out 2% of the cell, where the density is under 0.001 electrons per bohr³."]}, "run_times": {"this_property": ["Our DFT code, r²SCAN single point with Bader charges (11 atoms, 240 k-points): 24 s on 4 vCPUs (Intel Xeon)."]}}